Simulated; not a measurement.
{"formula": "Tl2AcPuS4", "space_group": "P2/m", "property": "orbital make-up of the electronic states", "method": {"name": "r²SCAN+rVV10, with Löwdin's projections of the states", "program": "our DFT code", "known_error": "In our tests on 61 crystals, our DFT code and VASP agreed within 0.05 eV on a centre and 1 point on a share nine times in ten, but another choice of orbitals often changes a share by 10 to 60% of itself, and typically moves a centre by 0.1 eV, or by 0.3 for an early metal's d and 0.7 for a metal's p."}, "notes": ["Our DFT code projects the states on free atoms' orbitals, made orthogonal by Löwdin's method, and our own script averages over energy, so counts and shares are approximate.", "A shell's centre is the mean energy of the middle 80% of its filled states, over all its element's atoms, and its marks are the means around their 10% and 90% points. Its count includes its share of the bonds, so a formally empty shell has one too.", "Energies are from the valence-band top, and states are counted down to −12 eV, or −17 for Tl 6s, Tl 6p, Ac 6d, Pu 6d and S 3p. A shell may have gaps between its marks, so its centre is a mean and needn't be a level. Weight in a distant band can pull a mark far out, and the centre too.", "In reality the 5f states of Pu are much changed by spin–orbit coupling and by correlation, which are left out, so their figures are only a rough guide.", "The shares of the highest filled and the lowest empty state are means over any states that are degenerate with them. Those within 0.3 eV can differ, since a flatter band nearby can outweigh that state.", "The rest of the states lies in shells that aren't named, such as most elements' outer s, or in no orbital, as between the atoms. Most metals' empty p shells aren't projected on, so their neighbours' counts and shares take in part of that weight.", "The d shells of Ac and Pu are wide enough to take in part of the neighbours' states, so their weight in the filled states can be too high.", "The f shell of Ac is empty in the free atom, so its count is mixed in from other states, and its weight in the filled states depends much on the projection.", "These states are calculated without spin–orbit coupling, which would split Tl 6p.", "The remaining notes are on the crystal's structure and ground state.", "A partly filled 5f shell has several states in r²SCAN, and a calculation can end in one that is up to 0.1 eV per atom above the lowest, with another gap and another ranking of the magnetic orders.", "r²SCAN puts the filled 5f levels of plutonium too high and the empty ones too low, so the real gap may be much wider than r²SCAN's.", "With spin–orbit coupling a gap in r²SCAN+rVV10 is usually too narrow, so it needn't be nearer the real one than the gap without.", "r²SCAN+rVV10 can choose the wrong magnetic order, or give one to a crystal that really has none."], "caution": "The crystal's structure or ground state is in some doubt; see the notes after the results.", "values": {"filled_shells": {"Tl 6s": {"electrons_per_atom": 1.9, "centre_eV": -4.78, "lower_mark_eV": -6.2, "upper_mark_eV": -1.5}, "Tl 6p": {"electrons_per_atom": 0.9, "centre_eV": null, "lower_mark_eV": null, "upper_mark_eV": -2.2}, "Ac 6d": {"electrons_per_atom": 1.8, "centre_eV": null, "lower_mark_eV": null, "upper_mark_eV": -1.8}, "Ac 5f": {"electrons_per_atom": 0.4, "centre_eV": -2.86, "lower_mark_eV": -7.6, "upper_mark_eV": -1.3}, "Pu 6d": {"electrons_per_atom": 2.0, "centre_eV": null, "lower_mark_eV": null, "upper_mark_eV": -1.9}, "Pu 5f": {"electrons_per_atom": 5.3, "centre_eV": -0.69, "lower_mark_eV": -2.1, "upper_mark_eV": -0.1}, "S 3p": {"electrons_per_atom": 4.6, "centre_eV": -2.69, "lower_mark_eV": -4.2, "upper_mark_eV": -1.6}}, "shares_within_0.3_eV_of_the_valence_band_top_percent": {"Pu 5f": 92, "S 3p": 5, "Ac 6d": 1, "the rest": 1}, "shares_within_0.3_eV_of_the_conduction_band_bottom_percent": {"Pu 5f": 87, "S 3p": 5, "Tl 6p": 3, "Pu 6d": 2, "Ac 6d": 1, "Ac 5f": 1, "the rest": 1}, "shares_of_the_highest_filled_state_percent": {"Pu 5f": 72, "S 3p": 22, "Ac 5f": 2, "Tl 6s": 2, "the rest": 1}, "shares_of_the_lowest_empty_state_percent": {"Pu 5f": 90, "Tl 6p": 7, "S 3p": 2, "Ac 6d": 1, "the rest": 1}, "other_spins_edge_below_the_valence_band_top_eV": 0.65, "other_spins_edge_above_the_conduction_band_bottom_eV": 0.92, "top_and_bottom_have_opposite_spins": false}, "structure": {"cell": {"a": 7.4, "b": 4.255, "c": 7.75, "beta": 108.55}, "sites": [["Tl", "1a", 0, 0, 0], ["Tl", "1e", 0.5, 0.5, 0], ["Ac", "1f", 0, 0.5, 0.5], ["Pu", "1g", 0.5, 0, 0.5], ["S", "2m", 0.2515, 0, 0.7115], ["S", "2n", 0.2789, 0.5, 0.2957]], "relaxed_in": "r²SCAN+rVV10", "starting_structure": "a calculated one from the Alexandria database"}, "ground_state": {"method": "r²SCAN+rVV10", "program": "our DFT code", "energy_above_hull_meV_per_atom": 37, "magnetic_order": "ferromagnetic", "kind_of_order_is_decided_in_this_method": false}, "notes_on_the_results": {"notes": ["Part of Tl 6p lies far down, among the s bands, which pull its lower mark down to −12.5 eV, and can pull its centre too, which comes out at −4.46 eV, so neither is given as a value.", "Part of Ac 6d lies far down, among the s bands, which pull its lower mark down to −12.5 eV, and can pull its centre too, which comes out at −4.55 eV, so neither is given as a value.", "Part of Pu 6d lies far down, among the s bands, which pull its lower mark down to −12.7 eV, and can pull its centre too, which comes out at −4.97 eV, so neither is given as a value.", "The remaining notes are on the crystal's structure and ground state.", "The ground state's moments on plutonium are the spins alone, without the orbital moments that spin–orbit coupling brings. The real moments on plutonium, and their order, may be quite different, or they may vanish.", "The magnetic order is undecided, since the lowest states are too close to rank with confidence."]}, "run_times": {"this_property": ["Our DFT code, r²SCAN+rVV10 single point with density of states (8 atoms, 112 k-points, 832-point k-mesh for the density of states, spin-polarised): 2.1 min on 16 vCPUs (Intel Xeon)."]}}